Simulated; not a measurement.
{"formula": "Hf3Ge2", "space_group": "P4/mbm", "property": "relaxed structure and ground state", "method": {"name": "vdW-DF2", "program": "VASP 6.6.1", "in_general": "The crystal is relaxed with density functional theory in VASP, a plane-wave PAW code, using vdW-DF2, a nonlocal van der Waals functional, with spin. DFT starts from a learned potential's guess (PET-MAD or PET-OMat) where that lies near the starting structure, and from the starting structure too where the guess goes far. A few collinear magnetic orders are tried wherever a moment survives, and the relaxation keeps the starting symmetry unless such an order lowers it. All this is at 0 K, for perfectly ordered crystals, without zero-point energy, spin–orbit coupling or a Hubbard U. VASP gives the energies, forces and stresses, and our own optimiser moves the atoms and the cell, with the stress corrected for the finite cutoff."}, "values": {"volume_Å3_per_atom": 20.15, "density_g_per_cm3": 11.22, "formation_energy_eV_per_atom": -0.429, "band_gap_eV": 0.0, "magnetic_order": "none"}, "structure": {"cell": {"a": 7.31, "c": 3.771}, "sites": [["Hf", "2a", 0, 0, 0], ["Hf", "4h", 0.1683, 0.6683, 0.5], ["Ge", "4g", 0.3663, 0.8663, 0]], "relaxed_in": "vdW-DF2", "starting_structure": "a calculated one from the Materials Project", "before_relaxation": {"space_group": "P4/mbm", "cell": {"a": 7.1, "c": 3.701}, "sites": [["Hf", "2a", 0, 0, 0], ["Hf", "4h", 0.17, 0.67, 0.5], ["Ge", "4g", 0.3695, 0.8695, 0]]}}, "notes_on_the_results": {"notes": ["Relaxed Hf₃Ge₂: space group P4/mbm, 10 atoms in the primitive cell, 20.15 Å³ per atom, 11.22 g/cm³", "Neighbours: Hf1 has 4 Ge at 2.85 Å and 10 Hf (8 at 3.31 and 2 at 3.77 Å). Hf2 has 6 Ge (2 at 2.78 and 4 at 2.91 Å) and 5 Hf (4 at 3.31 and 1 at 3.48 Å). Ge has 1 Ge at 2.76 Å and 8 Hf (2 at 2.78, 2 at 2.85 and 4 at 2.91 Å).", "Formation energy: −0.429 eV per atom, from hcp Hf (space group P6_3/mmc) and Ge (space group Fd-3m).", "Magnetism: no moments. No lower state came from starting with parallel or opposed spins.", "Band gap (vdW-DF2): none, so it is a metal. The density of states at the Fermi level, averaged over about 0.1 eV, is 0.76 per eV per atom."]}, "run_times": {"this_calculation": ["VASP, vdW-DF2 single point, 7 runs (10 atoms): from 71 s (24 k-points, spin-polarised, light settings) to 11 min (108 k-points, spin-polarised, light settings) on 16 vCPUs, summing to 33 min.", "VASP, vdW-DF2 single point, 3 runs (20 atoms, 54 k-points, spin-polarised, light settings): 2.9 to 19 min each on 32 vCPUs, summing to 25 min.", "The learned potential PET-OMat, finite-difference Hessian to precondition DFT's relaxation, 2 runs (10 atoms): 9 s each on 4 vCPUs (AMD EPYC).", "VASP, vdW-DF2 relaxation, 2 runs (10 atoms): 3.5 min (90 k-points, 4 steps) and 13 min (216 k-points, 3 steps) on 16 vCPUs.", "VASP, vdW-DF2 single point with band energies (10 atoms, 216 k-points, bands at 84 k-points): 9.3 min on 16 vCPUs (AMD EPYC).", "Together these used 29 vCPU-hours."]}}